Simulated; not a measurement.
{"formula": "YScIn2O6", "space_group": "R3", "property": "electronic permittivity and Born charges", "method": {"name": "HSE06 perturbation theory, with the ions held, on the structure from r²SCAN", "program": "dft", "known_error": "In our tests of HSE06 on 19 crystals without moments, the electronic permittivity was typically 2% from the measured one, and at worst 35% too low."}, "notes": ["The indices and the reflectance, at normal incidence, hold well below the gap and above the vibrations, and the polarisability is by Clausius and Mossotti's relation. A single permittivity is a mean over directions, and the single index and the reflectance follow from the mean electronic permittivity. The principal indices are listed lowest first, and the birefringence is their spread.", "Tensors have x along a and y in the plane of a and b, and a Born tensor is that of the atom at its site's listed position, with a row for each direction of the field. An element's sites are numbered in the structure's order.", "The structure's stability wasn't tested in HSE06.", "The remaining notes are on the crystal's structure and ground state.", "The gap in r²SCAN is typically 20 to 30% too narrow, by our tests."], "structure": {"cell": {"a": 5.528, "c": 14.673}, "sites": [["Y", "3a", 0, 0, 0], ["Sc", "3a", 0, 0, 0.493], ["In", "3a", 0, 0, 0.281], ["In", "3a", 0, 0, 0.7845], ["O", "9b", 0.0136, 0.7191, 0.391], ["O", "9b", 0.0309, 0.3575, 0.5541]], "relaxed_in": "r²SCAN", "starting_structure": "a calculated one from the Alexandria database"}, "values": {"electronic_permittivity": 3.97, "refractive_index": 1.99, "principal_refractive_indices": [1.959, 2.01, 2.01], "birefringence": 0.051, "reflectance_below_the_gap": 0.11, "electronic_polarisability_Å3_per_formula_unit": 15.4, "electronic_permittivity_tensor": [[4.04, 0, 0], [0, 4.04, 0], [0, 0, 3.84]], "born_charges_e": [{"site": "Y", "mean": 3.81, "tensor": [[3.93, 0, 0], [0, 3.93, 0], [0, 0, 3.58]]}, {"site": "Sc", "mean": 3.78, "tensor": [[3.87, -0.05, 0], [0.05, 3.87, 0], [0, 0, 3.59]]}, {"site": "In1", "mean": 3.39, "tensor": [[3.37, -0.11, 0], [0.11, 3.37, 0], [0, 0, 3.44]]}, {"site": "In2", "mean": 3.36, "tensor": [[3.43, 0.14, 0], [-0.14, 3.43, 0], [0, 0, 3.21]]}, {"site": "O1", "mean": -2.39, "tensor": [[-2.25, 0.05, -0.34], [0.08, -2.6, -0.37], [-0.44, -0.4, -2.31]]}, {"site": "O2", "mean": -2.39, "tensor": [[-2.27, 0.04, 0.4], [0, -2.62, -0.41], [0.5, -0.43, -2.29]]}]}, "ground_state": {"method": "r²SCAN", "program": "dft", "energy_above_hull_meV_per_atom": 58, "magnetic_order": "none"}, "run_times": {"this_property": ["HSE06 single point (10 atoms, 25 k-points): 5 s on 16 vCPUs (AMD EPYC).", "HSE06 DFPT permittivity and Born charges with their ground state (10 atoms, 25 k-points, further k-points of its own for the field's response): 31 s on 16 vCPUs (Intel Xeon).", "Together these used 9.6 vCPU-minutes."]}}